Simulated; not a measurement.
{"formula": "CsCdIn2Cl5", "space_group": "I4/mcm", "property": "Bader charges", "method": {"name": "r²SCAN+rVV10, with Bader's analysis of the density", "program": "our DFT code", "known_error": "In our tests on over 100 crystals, our DFT code's and VASP's mean charges of an element differed by 0.01 e in the median, and by about 0.3 e at most, in perchlorates, where our DFT code's match a calculation with all the electrons."}, "notes": ["Sites are numbered by element in the order of the structure's list, and are given only where an element's atoms differ by 0.05 e or more.", "A Bader charge is not an oxidation state: in a salt it's usually smaller, and in an alloy it also counts how the atoms share the space.", "Our own script averages the atoms' charges, and gives any maximum of the density on a bond between two like atoms of a non-metal or metalloid to those atoms.", "The remaining notes are on the crystal's structure and ground state.", "The gap of a halide in r²SCAN+rVV10 is typically 25 to 35% too narrow, by our tests."], "structure": {"cell": {"a": 8.376, "c": 15.13}, "sites": [["Cs", "4a", 0, 0, 0.25], ["Cd", "4b", 0, 0.5, 0.25], ["In", "8h", 0.1623, 0.6623, 0], ["Cl", "4c", 0, 0, 0], ["Cl", "16l", 0.1625, 0.6625, 0.3528]], "relaxed_in": "r²SCAN+rVV10", "starting_structure": "a calculated one from the Alexandria database"}, "values": {"mean_charges_e": {"Cs": 0.86, "Cd": 1.13, "In": 0.81, "Cl": -0.72}, "charges_of_unlike_sites_e": {"Cl1": -0.77, "Cl2": -0.71}, "mean_basin_volumes_Å3": {"Cs": 34.7, "Cd": 19.1, "In": 28.5, "Cl": 30.9}}, "ground_state": {"method": "r²SCAN+rVV10", "program": "our DFT code", "energy_above_hull_meV_per_atom": 53, "magnetic_order": "none"}, "run_times": {"this_property": ["Our DFT code, r²SCAN+rVV10 single point with Bader charges (18 atoms, 75 k-points): 67 s on 4 vCPUs (Intel Xeon)."]}}